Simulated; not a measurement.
{"formula": "YMg2Bi2", "space_group": "P-3m1", "property": "plasma frequency and Fermi velocity", "method": {"name": "r²SCAN+rVV10", "program": "The DFT code and BoltzTraP2 26.3.1", "known_error": "In our tests on 28 metals, its plasma frequencies missed the measured ones by 13% in the median and were mostly too high, most of all in the magnets Fe and FeSn, at 1.7 and 2.6 times the measured."}, "notes": ["BoltzTraP2 interpolated the bands from 1106 irreducible k-points. The sums over the Fermi surface are at 300 K, without spin–orbit coupling. The plasma frequency is Drude's, unscreened. All electrons are taken to have one mean free path λ, which isn't calculated. Correlations that make electrons heavier are left out."], "structure": {"cell": {"a": 4.748, "c": 7.321}, "sites": [["Y", "1a", 0, 0, 0], ["Mg", "2d", "1/3", "2/3", 0.357], ["Bi", "2d", "1/3", "2/3", 0.7609]], "relaxed_in": "r²SCAN+rVV10", "starting_structure": "a calculated one from the Alexandria database"}, "values": {"plasma_frequency_eV": 3.67, "rms_fermi_velocity_1e5_m_per_s": 5.75, "resistivity_times_mean_free_path_1e-16_ohm_m2": 22.4, "lowest_plasma_frequency_eV": 0.95, "highest_plasma_frequency_eV": 4.44, "resistivity_times_mean_free_path_along_best_axis_1e-16_ohm_m2": 15.4, "resistivity_times_mean_free_path_along_worst_axis_1e-16_ohm_m2": 225}, "ground_state": {"method": "r²SCAN+rVV10", "program": "dft", "energy_above_hull_meV_per_atom": 99, "magnetic_order": "none"}, "notes_on_the_results": {"notes": ["The plasma frequency is 4.44 eV in the ab plane and 0.95 along c, with a root mean square of 3.67. On their own k-mesh, these sums have 0.44 states per eV and atom at the Fermi level.", "The resistivity times λ is 15.4 × 10⁻¹⁶ Ω m² in the ab plane and 225 along c, with a harmonic mean of 22.4."]}, "run_times": {"this_property": ["r²SCAN+rVV10 single point with band energies (5 atoms, 450 k-points, bands at 80 k-points): 17 s on 4 vCPUs (Intel Xeon).", "r²SCAN+rVV10 single point with band energies, 6 runs (5 atoms, 450 k-points): from 8 s to 17 s (both of those: bands at 320 k-points) on 16 vCPUs, summing to 70 s.", "BoltzTraP2, band interpolation and Boltzmann transport, 4 runs (5 atoms, 4 bands): from 5 s (80 irreducible k-points) to 12 s (1,106 irreducible k-points) on 4 vCPUs (AMD EPYC), summing to 28 s.", "Together these used 22 vCPU-minutes."]}}